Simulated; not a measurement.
{"formula": "Ca5NbN5", "space_group": "Cm", "property": "effective masses", "method": {"name": "r²SCAN without spin–orbit coupling or phonons, as the bare bands' conductivity masses, averaged over each edge's carriers at 300 K", "program": "The DFT code and BoltzTraP2 26.3.1", "known_error": "We have no test on bands as narrow as its holes', whose masses depend strongly on the functional, and whose real carriers often hop as small polarons, while in our tests the electrons' masses of 12 semiconductors were 8% off HSE06's."}, "notes": ["A carrier's mass is the harmonic mean over directions.", "The distance to the next band is the least at one k-point, among the states within 0.1 eV of the edge.", "Coordinates of k are in the reciprocal axes of the conventional cell."], "structure": {"cell": {"a": 11.963, "b": 6.936, "c": 8.788, "beta": 100.24}, "sites": [["Ca", "2a", 0, 0, 0], ["Ca", "2a", 0.0966, 0, 0.6746], ["Ca", "2a", 0.3665, 0, 0.3343], ["Ca", "2a", 0.5064, 0, 0.0434], ["Ca", "4b", 0.1226, 0.2413, 0.3493], ["Ca", "4b", 0.2376, 0.2552, 0.0173], ["Ca", "4b", 0.3622, 0.261, 0.6572], ["Nb", "2a", 0.6081, 0, 0.7299], ["Nb", "2a", 0.871, 0, 0.2797], ["N", "2a", 0.1835, 0, 0.1551], ["N", "2a", 0.2468, 0, 0.541], ["N", "2a", 0.5573, 0, 0.5103], ["N", "2a", 0.7035, 0, 0.2029], ["N", "2a", 0.7745, 0, 0.8067], ["N", "2a", 0.9256, 0, 0.4987], ["N", "4b", 0.0487, 0.2764, 0.833], ["N", "4b", 0.4276, 0.2741, 0.1816]], "relaxed_in": "r²SCAN", "starting_structure": "a calculated one from the Materials Project"}, "values": {"electron_mass_mₑ": 0.73, "electron_masses_by_direction_mₑ": {"at 14° from [10−1]": 0.66, "along b": 0.71, "at 4° from [101]": 0.85}, "electron_density_of_states_mass_mₑ": 0.68, "effective_density_of_conduction_states_at_300_K_per_cm3": 1.4e+19, "conduction_bottom_at": "Γ", "distance_to_the_next_conduction_band_eV": 1.18, "hole_mass_mₑ": 4.4, "hole_masses_by_direction_mₑ": {"at 8° from the normal to the bc plane": 2.6, "along b": 5.5, "at 8° from c": 7.8}, "hole_density_of_states_mass_mₑ": 4.3, "effective_density_of_valence_states_at_300_K_per_cm3": 2.2e+20, "valence_top_at": "zone-boundary point k = (0, 0, 0.5)", "distance_to_the_next_valence_band_eV": 0.0}, "ground_state": {"method": "r²SCAN", "program": "dft", "energy_above_hull_meV_per_atom": 18, "magnetic_order": "none"}, "notes_on_the_results": {"notes": ["The remaining notes are on the crystal's structure and ground state.", "The crystal lies 18 meV per atom above another structure of this formula, one built by analogy with a form of Sr₅NbN₅, in space group Pbcm.", "At its size, the gap in r²SCAN is typically 20 to 40% too narrow, by our tests, and can be under half the real one."]}, "run_times": {"this_property": ["r²SCAN single point with band energies, 5 runs (22 atoms, 30 k-points): from 18 s (bands at 46 k-points) to 79 s (bands at 320 k-points) on 16 vCPUs (AMD EPYC), summing to 4.5 min.", "BoltzTraP2, band interpolation and Boltzmann transport (22 atoms, 5 bands, 442 irreducible k-points): 6 s on 4 vCPUs (AMD EPYC).", "Together these used 72 vCPU-minutes."]}}